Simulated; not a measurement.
{"formula": "SrCaAl2Si2", "space_group": "P-3m1", "property": "orbital make-up of the electronic states", "method": {"name": "r²SCAN, with Löwdin's projections of the states", "program": "our DFT code", "known_error": "In our tests on 61 crystals, our DFT code and VASP agreed within 0.05 eV on a centre and 1 point on a share nine times in ten, but another choice of orbitals often changes a share by 10 to 60% of itself, and typically moves a centre by 0.1 eV, or by 0.3 for an early metal's d and 0.7 for a metal's p."}, "notes": ["Our DFT code projects the states on free atoms' orbitals, made orthogonal by Löwdin's method, and our own script averages over energy, so counts and shares are approximate.", "A shell's centre is the mean energy of the middle 80% of its filled states, over all its element's atoms, and its marks are the means around their 10% and 90% points. Its count includes its share of the bonds, so a formally empty shell has one too.", "Energies are from the Fermi level, and states are counted down to −17 eV. A shell may have gaps between its marks, so its centre is a mean and needn't be a level. Weight in a distant band can pull a mark far out, and the centre too.", "Densities of states are of both spins, and are converged to about 5%, except beside narrow peaks and in dips. Those at the Fermi level are averaged over about 0.1 eV, so beside a steep edge they take in its tail.", "The rest of the states lies in shells that aren't named, such as most elements' outer s, or in no orbital, as between the atoms. Most metals' empty p shells aren't projected on, so their neighbours' counts and shares take in part of that weight.", "The empty d shells of Sr and Ca are projected on for the shares, and not for the counts.", "The d shells of Sr and Ca are wide enough to take in part of the neighbours' states, so their weight at the Fermi level can be too high."], "values": {"filled_shells": {"Al 3p": {"electrons_per_atom": 2.6, "centre_eV": -3.29, "lower_mark_eV": -8.7, "upper_mark_eV": -0.5}, "Si 3p": {"electrons_per_atom": 3.5, "centre_eV": -3.14, "lower_mark_eV": -5.9, "upper_mark_eV": -1.7}}, "states_at_the_fermi_level_per_eV_per_atom": 0.37, "mean_states_per_eV_per_atom_in_ranges_from_the_fermi_level": {"−1.5 to 0 eV": 0.23, "−0.3 to 0 eV": 0.36, "0 to 0.3 eV": 0.39, "0 to 1.5 eV": 0.45}, "shares_at_the_fermi_level_percent": {"Sr 4d": 27, "Al 3p": 25, "Ca 3d": 22, "Si 3p": 14, "the rest": 12}, "states_at_the_fermi_level_per_eV_per_atom_of_its_element": {"Sr 4d": 0.6, "Ca 3d": 0.49, "Al 3p": 0.28, "Si 3p": 0.15}}, "structure": {"cell": {"a": 4.216, "c": 9.211}, "sites": [["Sr", "1a", 0, 0, 0], ["Ca", "1b", 0, 0, 0.5], ["Al", "2d", "1/3", "2/3", 0.2595], ["Si", "2d", "1/3", "2/3", 0.7365]], "relaxed_in": "r²SCAN", "starting_structure": "a calculated one from the Alexandria database"}, "ground_state": {"method": "r²SCAN", "program": "our DFT code", "energy_above_hull_meV_per_atom": 14, "magnetic_order": "none"}, "notes_on_the_results": {"notes": ["Within 1.5 eV of the Fermi level the density of states, per eV and atom and averaged over about 0.1 eV, is highest (0.56) at +1.40 eV. Within 1.5 eV of the Fermi level it is lowest (0.013) at −1.25 eV."]}, "run_times": {"this_property": ["Our DFT code, r²SCAN single point with density of states, 2 runs (6 atoms, 400 k-points, 2,268-point k-mesh for the density of states): 9 to 12 s each on 16 vCPUs.", "Of these, the runs added for the analysis of the shells (methods run: r²SCAN) used 3.2 vCPU-minutes.", "Of these, the runs added for the analysis of the Fermi level (methods run: r²SCAN) used 2.4 vCPU-minutes.", "A calculation may also rest on runs that weren't added for it."]}}